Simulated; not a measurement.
{"formula": "La4RhSe3", "space_group": "Cmmm", "property": "orbital make-up of the electronic states", "method": {"name": "r²SCAN+rVV10, with Löwdin's projections of the states", "program": "our DFT code", "known_error": "In our tests on 61 crystals, our DFT code and VASP agreed within 0.05 eV on a centre and 1 point on a share nine times in ten, but another choice of orbitals often changes a share by 10 to 60% of itself, and typically moves a centre by 0.1 eV, or by 0.3 for an early metal's d and 0.7 for a metal's p."}, "notes": ["Our DFT code projects the states on free atoms' orbitals, made orthogonal by Löwdin's method, and our own script averages over energy, so counts and shares are approximate.", "A shell's centre is the mean energy of the middle 80% of its filled states, over all its element's atoms, and its marks are the means around their 10% and 90% points. Its count includes its share of the bonds, so a formally empty shell has one too.", "Energies are from the Fermi level, and states are counted down to −12 eV, or −17 for La 5d and Se 4p. A shell may have gaps between its marks, so its centre is a mean and needn't be a level. Weight in a distant band can pull a mark far out, and the centre too.", "Densities of states are of both spins, and are converged to about 5%, except beside narrow peaks and in dips. Those at the Fermi level are averaged over about 0.1 eV, so beside a steep edge they take in its tail.", "The rest of the states lies in shells that aren't named, such as most elements' outer s, or in no orbital, as between the atoms. Most metals' empty p shells aren't projected on, so their neighbours' counts and shares take in part of that weight.", "The d shell of La is wide enough to take in part of the neighbours' states, so its weight in the filled states and at the Fermi level can be too high.", "The f shell of La is empty in the free atom, so its count is mixed in from other states, and its weight in the filled states and at the Fermi level depends much on the projection.", "These states are calculated without spin–orbit coupling, which would split Se 4p."], "values": {"filled_shells": {"La 5d": {"electrons_per_atom": 2.0, "centre_eV": -2.77, "lower_mark_eV": null, "upper_mark_eV": -0.2}, "La 4f": {"electrons_per_atom": 0.2, "centre_eV": -2.39, "lower_mark_eV": -4.2, "upper_mark_eV": -0.2}, "Rh 4d": {"electrons_per_atom": 8.3, "centre_eV": -2.41, "lower_mark_eV": -3.0, "upper_mark_eV": -2.1}, "Se 4p": {"electrons_per_atom": 4.5, "centre_eV": -4.11, "lower_mark_eV": -4.9, "upper_mark_eV": -3.2}}, "states_at_the_fermi_level_per_eV_per_atom": 0.69, "mean_states_per_eV_per_atom_in_ranges_from_the_fermi_level": {"−1.5 to 0 eV": 0.27, "−0.3 to 0 eV": 0.84, "0 to 0.3 eV": 0.62, "0 to 1.5 eV": 0.78}, "shares_at_the_fermi_level_percent": {"La 5d": 73, "La 4f": 7, "Rh 4d": 5, "Se 4p": 3, "the rest": 11}, "states_at_the_fermi_level_per_eV_per_atom_of_its_element": {"La 5d": 1.0, "La 4f": 0.1, "Rh 4d": 0.29, "Se 4p": 0.063}}, "structure": {"cell": {"a": 8.654, "b": 12.368, "c": 4.199}, "sites": [["La", "4g", 0.2762, 0, 0], ["La", "4j", 0, 0.2497, 0.5], ["Rh", "2c", 0.5, 0, 0.5], ["Se", "2d", 0, 0, 0.5], ["Se", "4e", 0.25, 0.25, 0]], "relaxed_in": "r²SCAN+rVV10", "starting_structure": "a calculated one from the Alexandria database"}, "ground_state": {"method": "r²SCAN+rVV10", "program": "our DFT code", "energy_above_hull_meV_per_atom": 44, "magnetic_order": "none"}, "notes_on_the_results": {"notes": ["Part of La 5d lies far down, among the s bands, which pull its lower mark down to −7.4 eV, so that isn't given as a value.", "Within 1.5 eV of the Fermi level the density of states, per eV and atom and averaged over about 0.1 eV, is highest (1.76) at the upper end of that range. Unaveraged, it is under 0.002, as in a gap or a very light band, from about −1.28 to −0.93 eV."]}, "run_times": {"this_property": ["Our DFT code, r²SCAN+rVV10 single point with density of states (8 atoms, 225 k-points, 1,600-point k-mesh for the density of states): 30 s on 16 vCPUs (AMD EPYC)."]}}